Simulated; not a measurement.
{"formula": "NbMnNi4", "space_group": "C2/m", "property": "plasma frequency and Fermi velocity", "method": {"name": "r²SCAN", "program": "The DFT code and BoltzTraP2 26.3.1", "known_error": "In our tests on 28 metals, its plasma frequencies missed the measured ones by 13% in the median and were mostly too high, most of all in the magnets Fe and FeSn, at 1.7 and 2.6 times the measured."}, "notes": ["BoltzTraP2 interpolated the bands from 1009 irreducible k-points. The sums over the Fermi surface are at 300 K, without spin–orbit coupling. The plasma frequency is Drude's, unscreened. All electrons are taken to have one mean free path λ, which isn't calculated. Correlations that make electrons heavier are left out.", "These are the figures of the magnetic order that is given, and can change much with that order.", "The remaining notes are on the crystal's structure and ground state.", "r²SCAN can give a metal moments that are too large, or that the real one lacks, and can choose the wrong order."], "values": {"plasma_frequency_eV": 2.82, "rms_fermi_velocity_1e5_m_per_s": 2.75, "resistivity_times_mean_free_path_1e-16_ohm_m2": 18.5, "lowest_plasma_frequency_eV": 1.99, "highest_plasma_frequency_eV": 3.71, "resistivity_times_mean_free_path_along_best_axis_1e-16_ohm_m2": 10.1, "resistivity_times_mean_free_path_along_worst_axis_1e-16_ohm_m2": 39.8}, "structure": {"cell": {"a": 8.269, "b": 3.397, "c": 5.496, "beta": 109.88}, "sites": [["Nb", "2a", 0, 0, 0], ["Mn", "2c", 0, 0, 0.5], ["Ni", "4i", 0.3328, 0, 0.661], ["Ni", "4i", 0.3332, 0, 0.1707]], "relaxed_in": "r²SCAN", "starting_structure": "a calculated one from the Alexandria database"}, "ground_state": {"method": "r²SCAN", "program": "dft", "energy_above_hull_meV_per_atom": 109, "magnetic_order": "antiferromagnetic"}, "notes_on_the_results": {"notes": ["The plasma frequency is 3.71 eV along b, 2.48 at 7° from the normal to the ab plane and 1.99 at 7° from a, with a root mean square of 2.82. On their own k-mesh, these sums have 0.49 states per eV and atom at the Fermi level.", "The resistivity times λ is 10.1 × 10⁻¹⁶ Ω m² along b, 25.7 at 7° from c and 39.8 at 7° from the normal to the bc plane, with a harmonic mean of 18.5."]}, "run_times": {"this_property": ["r²SCAN single point with band energies, 7 runs (12 atoms, 735 k-points, spin-polarised): from 38 s (bands at 320 k-points) to 70 s (bands at 337 k-points) on 16 vCPUs, summing to 5.6 min.", "BoltzTraP2, band interpolation and Boltzmann transport, 3 runs (12 atoms, 16 bands): from 5 s (137 irreducible k-points) to 7 s (1,009 irreducible k-points) on 4 vCPUs (AMD EPYC), summing to 18 s.", "Together these used 90 vCPU-minutes."]}}